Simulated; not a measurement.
{"material": "amorphous Al₅₈B₂₃Si₁₉ oxide", "family": "silicate glasses and oxynitrides", "design": {"base": "Al", "second": "B", "second_percent": 23, "third": "Si", "third_percent": 19, "fourth": null, "fourth_percent": 0, "nitrogen": 0}, "nominal_atomic_percent": {"Al": 22.35, "B": 8.86, "O": 61.46, "Si": 7.32}, "method": "One cell of this glass, which learned potentials quenched from the melt and DFT then relaxed. One cell's values scatter about the glass's. Springs kept the hot anions from pairing. So fast a quench leaves more disorder than a real glass has, and the composition may really crystallise or unmix. VASP then calculated the cells in r²SCAN+rVV10 at one k-point, without spin. A cell counts as relaxed if no force is over 0.15 eV/Å. A learned potential proposes how the ions follow a strain or a field, and directions in which it slides are pinned. That can leave one cell's modulus a fifth too high. The moduli are Voigt's averages, an upper bound. Neighbours are counted within 1.32 times the cation's usual distance to its three nearest anions, and their means are over the cations. The mean bond length averages each kind of bond's median. The formation energy is from the elements' crystals and molecules, whose runs had their own cutoff and k-meshes, with no correction. The electrons' responses are plain r²SCAN's. The spectrum is of independent electrons on a finer mesh, with the empty bands raised by HSE06's shift. Tauc's line is fitted where α is 30,000 to 200,000 per cm, and no gap is given where it ends well below the cells' lowest transitions. The index is at 633 nm, from ε∞ in a finite field, with that spectrum's dispersion.", "check_against_measurements": {"summary": "Against measurements on dense films and bulk glasses of oxides and oxynitrides, this method's mean error, and its root-mean-square error in a change, were: density 1% low and 5% (45 cases); Young's modulus 18% low and 21% (29 cases); index 1% high and 3% (34 cases); dielectric constant κ 3% low and 37% (76 cases); Tauc gap 13% low and 23% (31 cases, and 1 with no value). Over amorphous materials of all sorts, they were 1% high and 2% for 50 bond lengths, and 1% high and 13% for 53 coordination numbers. No formation energy or thermal conductivity was compared.", "properties": {"density": {"bar": "met", "least_change_taken_as_resolved": "12%"}, "Young's modulus": {"bar": "missed, with an error in a change of 21% (23% among films), against a bar of 11% and 64% for predicting no change", "least_change_taken_as_resolved": "26%"}, "refractive index": {"bar": "missed, with an error in a change of 4.1% among films, against a bar of 3.5% and 19% for predicting no change", "least_change_taken_as_resolved": "7%"}, "dielectric constant κ": {"bar": "missed, with an error in a change of 37% (45% among films), against a bar of 15% and 90% for predicting no change", "least_change_taken_as_resolved": "45%"}, "Tauc gap": {"bar": "missed, with an error in a change of 23%, against a bar of 9% and 39% for predicting no change", "least_change_taken_as_resolved": "26%"}, "mean bond length": {"bar": "missed, with an error in a change of 2.7% among films, against a bar of 2% and 22% for predicting no change", "least_change_taken_as_resolved": "4%"}, "mean coordination number": {"bar": "missed, with an error in a change of 13% (15% among films), against a bar of 10% and 69% for predicting no change", "least_change_taken_as_resolved": "17%"}}}, "atoms_in_the_cell": {"Al": 23, "B": 9, "O": 62, "Si": 7}, "density_g_per_cm3": 2.668, "youngs_modulus_gpa": 100.759, "mean_coordination": 4.051, "mean_bond_length_angstrom": 1.701, "formation_energy_ev_per_atom": -2.997, "static_dielectric_constant": 6.105, "refractive_index": 1.582, "tauc_gap_ev": 6.601, "bulk_modulus_gpa": 69.938, "shear_modulus_gpa": 39.987, "electronic_dielectric_constant": 2.472, "hse06_gap_between_levels_at_gamma_ev": 5.949, "failures": [], "structure_from_the_learned_potential": {"cubic_cell_side_angstrom": 10.597, "positions_angstrom": {"Al": [[2.219, 8.571, 3.692], [1.352, 1.611, 9.293], [3.267, 3.82, 5.565], [10.514, 0.222, 6.785], [5.359, 4.375, 8.136], [0.306, 4.753, 1.868], [8.84, 2.848, 5.329], [9.635, 7.656, 7.528], [3.204, 5.749, 2.543], [10.151, 4.428, 7.804], [8.834, 0.706, 9.974], [2.814, 5.376, 7.944], [2.502, 8.03, 0.722], [6.472, 7.386, 7.281], [0.83, 10.067, 2.037], [8.208, 0.456, 4.511], [7.821, 5.28, 6.336], [8.537, 5.671, 3.323], [7.011, 8.847, 3.382], [6.803, 1.027, 1.774], [10.496, 7.405, 4.114], [0.064, 9.315, 9.618], [3.859, 0.617, 2.332]], "B": [[2.548, 10.207, 5.947], [9.942, 2.022, 2.654], [3.83, 8.107, 7.818], [4.563, 9.795, 4.546], [7.435, 5.857, 0.662], [3.097, 10.406, 8.228], [0.957, 2.599, 6.402], [2.218, 5.994, 5.143], [8.342, 7.979, 5.159]], "O": [[7.416, 7.096, 5.818], [6.403, 9.085, 10.069], [6.351, 5.606, 7.357], [4.539, 5.867, 1.506], [5.464, 8.902, 4.313], [8.994, 2.032, 3.685], [8.29, 4.634, 4.714], [10.552, 7.452, 9.126], [10.472, 5.521, 0.396], [10.462, 3.467, 6.271], [10.446, 0.826, 2.247], [3.238, 6.964, 7.478], [10.275, 9.415, 7.817], [2.825, 1.9, 1.921], [8.227, 1.21, 8.422], [1.063, 9.106, 0.524], [5.126, 8.382, 7.527], [7.919, 9.322, 5.032], [7.801, 5.347, 1.842], [3.3, 0.217, 6.902], [1.241, 10.213, 5.759], [2.001, 2.593, 5.595], [1.743, 2.962, 10.297], [1.618, 7.186, 4.815], [2.581, 9.984, 2.563], [8.933, 9.441, 10.201], [8.396, 7.471, 3.7], [7.913, 1.434, 0.588], [0.462, 8.835, 3.285], [5.27, 0.043, 1.352], [3.147, 5.366, 4.289], [0.81, 1.711, 7.519], [3.87, 4.086, 7.221], [7.931, 3.449, 6.771], [6.451, 5.243, 10.516], [6.372, 3.135, 8.748], [4.257, 3.518, 0.533], [4.266, 5.255, 9.301], [2.124, 4.487, 1.84], [9.288, 5.85, 7.269], [2.783, 0.655, 9.204], [4.04, 8.609, 0.379], [10.324, 3.201, 2.156], [6.897, 1.573, 5.07], [2.163, 6.668, 10.309], [8.033, 6.985, 0.122], [3.042, 9.06, 8.451], [1.068, 5.106, 8.593], [6.286, 8.248, 1.916], [10.345, 5.853, 3.204], [9.334, 1.024, 5.81], [4.681, 3.123, 4.847], [7.538, 10.484, 2.924], [2.546, 7.365, 2.407], [7.909, 7.964, 8.248], [9.19, 3.554, 8.954], [3.278, 9.372, 5.014], [0.035, 0.578, 9.825], [1.962, 5.205, 6.194], [4.552, 0.551, 4.1], [9.701, 7.814, 5.677], [5.834, 2.172, 2.674]], "Si": [[7.796, 8.319, 9.867], [5.473, 9.058, 0.808], [2.733, 3.153, 0.949], [4.877, 4.993, 0.22], [7.881, 2.782, 8.322], [5.582, 1.983, 4.25], [0.726, 6.181, 9.843]]}}, "structure_relaxed_by_dft": {"cubic_cell_side_angstrom": 10.586, "positions_angstrom": {"Al": [[2.213, 8.562, 3.698], [1.355, 1.628, 9.282], [3.254, 3.818, 5.549], [10.509, 0.214, 6.782], [5.338, 4.36, 8.123], [0.316, 4.746, 1.88], [8.831, 2.846, 5.326], [9.638, 7.642, 7.521], [3.222, 5.745, 2.555], [10.131, 4.413, 7.802], [8.848, 0.697, 9.964], [2.794, 5.367, 7.926], [2.507, 8.016, 0.73], [6.451, 7.376, 7.28], [0.832, 10.055, 2.032], [8.198, 0.454, 4.522], [7.806, 5.272, 6.333], [8.526, 5.653, 3.313], [7.016, 8.831, 3.37], [6.806, 1.037, 1.775], [10.465, 7.402, 4.105], [0.085, 9.291, 9.6], [3.856, 0.614, 2.328]], "B": [[2.557, 10.212, 5.931], [9.934, 2.015, 2.657], [3.773, 8.109, 7.829], [4.568, 9.776, 4.534], [7.436, 5.842, 0.648], [3.12, 10.452, 8.21], [0.951, 2.599, 6.382], [2.202, 5.993, 5.142], [8.326, 7.97, 5.166]], "O": [[7.394, 7.084, 5.813], [6.403, 9.085, 10.046], [6.336, 5.593, 7.35], [4.557, 5.852, 1.514], [5.47, 8.883, 4.296], [8.981, 2.027, 3.687], [8.276, 4.627, 4.712], [10.553, 7.433, 9.118], [10.456, 5.501, 0.405], [10.439, 3.464, 6.261], [10.435, 0.819, 2.238], [3.131, 6.985, 7.504], [10.275, 9.395, 7.807], [2.834, 1.911, 1.936], [8.216, 1.196, 8.418], [1.074, 9.093, 0.52], [5.083, 8.336, 7.533], [7.911, 9.314, 5.03], [7.797, 5.327, 1.83], [3.328, 0.236, 6.872], [1.248, 10.219, 5.753], [1.989, 2.593, 5.568], [1.72, 2.971, 10.308], [1.6, 7.183, 4.81], [2.581, 9.972, 2.56], [8.942, 9.426, 10.183], [8.393, 7.458, 3.694], [7.932, 1.422, 0.594], [0.459, 8.823, 3.273], [5.271, 0.05, 1.351], [3.159, 5.373, 4.299], [0.811, 1.715, 7.51], [3.855, 4.081, 7.207], [7.92, 3.444, 6.771], [6.448, 5.235, 10.483], [6.343, 3.112, 8.736], [4.252, 3.516, 0.518], [4.253, 5.261, 9.283], [2.133, 4.492, 1.853], [9.276, 5.838, 7.264], [2.832, 0.741, 9.172], [4.041, 8.598, 0.369], [10.326, 3.199, 2.176], [6.887, 1.568, 5.078], [2.161, 6.643, 10.33], [8.03, 6.977, 0.111], [3.012, 9.103, 8.445], [1.061, 5.082, 8.59], [6.297, 8.246, 1.898], [10.334, 5.843, 3.205], [9.328, 1.021, 5.813], [4.668, 3.123, 4.834], [7.526, 10.48, 2.93], [2.568, 7.362, 2.415], [7.902, 7.954, 8.23], [9.166, 3.544, 8.955], [3.281, 9.358, 5.004], [0.055, 0.567, 9.797], [1.941, 5.197, 6.187], [4.556, 0.547, 4.086], [9.69, 7.802, 5.678], [5.841, 2.181, 2.675]], "Si": [[7.796, 8.313, 9.849], [5.473, 9.058, 0.796], [2.728, 3.159, 0.956], [4.874, 4.992, 0.209], [7.858, 2.767, 8.32], [5.577, 1.982, 4.249], [0.729, 6.158, 9.843]]}}, "run_times": ["melt and quench on the learned potential PET-MAD-S 1.6 (with VASP's single points, to correct its pressure), 6 runs (96 to 104 atoms): 2,556 to 7,648 s each on 4 vCPUs (AMD EPYC, Intel Xeon).", "r²SCAN+rVV10 relaxation in VASP, 6 runs (96 to 104 atoms): 166 to 381 s each on 16 vCPUs (AMD EPYC, Intel Xeon).", "r²SCAN response to a field in VASP, 4 runs (101 to 104 atoms): 878 to 1,190 s each on 16 vCPUs (AMD EPYC).", "r²SCAN+rVV10 force constants in VASP, 4 runs (101 to 104 atoms): 358 to 610 s each on 16 vCPUs (AMD EPYC).", "r²SCAN+rVV10 elastic constants in VASP, 6 runs (96 to 104 atoms): 554 to 1,369 s each on 16 vCPUs (AMD EPYC, Intel Xeon).", "HSE06 levels in VASP, 4 runs (101 to 104 atoms): 95 to 158 s each on 16 vCPUs (AMD EPYC).", "r²SCAN optical spectrum in VASP, 4 runs (101 to 104 atoms): 267 to 649 s each on 16 vCPUs (AMD EPYC, Intel Xeon)."]}